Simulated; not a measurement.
{"formula": "Na3Li3Cr2F12", "space_group": "Ia-3d", "property": "phonon spectrum", "method": {"name": "harmonic phonons by finite displacements in r²SCAN+U", "program": "The DFT code for the forces and phonopy 4.13 for the interpolation, with our own scripts for the force constants and sums", "known_error": "In our tests of r²SCAN on magnetic insulators, mostly with a U, the highest optical frequency at Γ, without any longitudinal shift, was typically 1% from the measured one and at worst 35% (17 crystals), and the entropy, which lacks the spins' part, up to 22% too low (4)."}, "notes": ["The force constants are from frozen waves at 2 distinct wavevectors, on a superlattice that is at least 12 Å across.", "The LO–TO splitting is from Born charges and ε∞ found by perturbation theory with PBEsol+U, on the crystal as relaxed in PBEsol+U, with a U of 2.8 eV on Cr, so the longitudinal modes and the highest frequency are less sure than the rest.", "The optical frequencies at Γ are without the shift of the longitudinal modes.", "The sums over the modes are given whether or not the crystal survives to each temperature, and leave out anharmonicity, thermal expansion and the spins' part.", "An instability between the calculated wavevectors could be missed, as could a weak one to a uniform strain.", "The Debye temperature is that of a Debye spectrum with the same mean frequency, and can lie far from the usual one, which rests on the sound waves.", "The dispersion's lines are in the reciprocal axes of the conventional cell, and run from Γ up to the wave that doubles the primitive cell. A point with * is interpolated, which is least sure for the lowest branches, and can make a real mode imaginary. At ζ = 0 the longitudinal modes have their shift for that direction. Only the lowest and the highest modes are listed, and … stands for the rest.", "The remaining notes are on the crystal's structure and ground state.", "In our tests on five chlorides and bromides, the gap in r²SCAN with a U was up to 1.5 eV too narrow. We have tested no fluoride, whose gap may be several eV too narrow.", "r²SCAN+U can choose the wrong magnetic order, or give one to a crystal that really has none."], "caution": "The crystal's structure or ground state is in some doubt; see the notes after the results.", "values": {"has_imaginary_modes": false, "highest_frequency_cm-1": 650, "optical_frequencies_at_gamma_cm-1": [69, 74, 74, 74, 90, 90, 90, 90, 90, 90, 104, 104, 104, 107, 107, 107, 108, 108, 109, 109, 114, 114, 114, 123, 123, 123, 129, 129, 129, 131, 137, 137, 137, 137, 137, 137, 138, 139, 139, 139, 141, 141, 141, 142, 142, 142, 150, 150, 150, 152, 152, 152, 157, 157, 157, 161, 161, 164, 172, 172, 174, 174, 174, 178, 178, 178, 179, 182, 186, 186, 186, 191, 191, 196, 196, 196, 199, 199, 199, 205, 205, 205, 208, 208, 208, 215, 215, 219, 219, 222, 222, 222, 226, 229, 229, 229, 233, 238, 238, 238, 241, 241, 241, 241, 241, 241, 250, 250, 250, 251, 251, 251, 257, 257, 261, 270, 270, 270, 274, 274, 274, 274, 274, 278, 278, 278, 281, 281, 281, 282, 282, 282, 282, 282, 288, 288, 288, 289, 289, 289, 290, 290, 293, 293, 293, 298, 317, 317, 320, 347, 347, 347, 359, 398, 398, 398, 404, 404, 404, 411, 411, 411, 417, 417, 417, 451, 451, 460, 460, 460, 462, 474, 474, 474, 481, 481, 481, 484, 484, 484, 488, 488, 495, 495, 495, 502, 502, 502, 505, 505, 505, 509, 509, 509, 512, 512, 512, 515, 515, 519, 519, 519, 521, 521, 521, 534, 534, 534, 538, 538, 538, 538, 538, 538, 542, 542, 550, 550, 550, 550, 551, 553, 557, 557, 588, 588, 588, 603, 603, 603, 606, 606, 612, 618, 628, 628, 628], "highest_longitudinal_frequency_at_gamma_cm-1": 650, "frequencies_at_zone_boundary_cm-1": {"H": [69, 69, 69, 69, 69, 69, 79, 79, 79, 79, 81, 81, 100, 100, 109, 109, 109, 109, 109, 109, 120, 120, 120, 120, 120, 120, 121, 121, 121, 121, 129, 129, 129, 129, 129, 129, 134, 134, 134, 134, 136, 136, 136, 136, 136, 136, 151, 151, 151, 151, 151, 151, 158, 158, 158, 158, 158, 158, 159, 159, 165, 165, 165, 165, 178, 178, 178, 178, 178, 178, 184, 184, 188, 188, 188, 188, 188, 188, 194, 194, 194, 194, 194, 194, 207, 207, 217, 217, 217, 217, 217, 217, 219, 219, 219, 219, 233, 233, 233, 233, 233, 233, 241, 241, 241, 241, 241, 241, 247, 247, 247, 247, 260, 260, 260, 260, 260, 260, 262, 262, 274, 274, 274, 274, 274, 274, 279, 279, 279, 279, 282, 282, 282, 282, 282, 282, 297, 297, 298, 298, 298, 298, 298, 298, 304, 304, 304, 304, 304, 304, 322, 322, 322, 322, 322, 322, 401, 401, 401, 401, 407, 407, 407, 407, 407, 407, 419, 419, 470, 470, 470, 470, 470, 470, 478, 478, 478, 478, 478, 478, 482, 482, 482, 482, 487, 487, 487, 487, 487, 487, 495, 495, 504, 504, 504, 504, 520, 520, 520, 520, 520, 520, 520, 520, 520, 520, 524, 524, 524, 524, 524, 524, 531, 531, 552, 552, 552, 552, 552, 552, 570, 570, 570, 570, 570, 570, 581, 581, 581, 581, 581, 581, 604, 604, 632, 632, 632, 632, 632, 632]}, "dispersion_cm-1": {"(ζ, 0, 0)": {"ζ = 0": [0, 0, 0, 69, 74, 74, 74, 90, 90, 90, 90, 90, 91, 104, 104, 104, 107, 107, 107, 108, 108, 109, 109, 114, 114, 114, 123, 123, 123, 129, 129, 129, 131, "…", 606, 606, 612, 618, 628, 628, 628, 650], "ζ = 1/2*": [38, 38, 68, 70, 76, 76, 78, 78, 80, 84, 84, 94, 94, 98, 102, 102, 108, 108, 112, 112, 113, "…", 620, 621, 631, 631, 632, 644], "ζ = 1": [69, 69, 69, 69, 69, 69, 79, 79, 79, 79, 81, 81, 100, 100, 109, 109, 109, 109, 109, 109, 120, 120, 120, 120, 120, 120, 121, 121, 121, 121, 129, 129, 129, 129, 129, 129, 134, 134, 134, 134, 136, 136, 136, 136, 136, 136, 151, 151, 151, 151, 151, 151, 158, 158, 158, 158, 158, 158, 159, 159, 165, 165, 165, 165, 178, 178, 178, 178, 178, 178, "…", 552, 552, 552, 552, 552, 552, 570, 570, 570, 570, 570, 570, 581, 581, 581, 581, 581, 581, 604, 604, 632, 632, 632, 632, 632, 632]}, "(ζ, ζ, 0)": {"ζ = 0": [0, 0, 0, 69, 74, 74, 74, 90, 90, 90, 90, 90, 91, 104, 104, 104, 107, 107, 107, 108, 108, 109, 109, 114, 114, 114, 123, 123, 123, 129, 129, 129, 131, "…", 606, 606, 612, 618, 628, 628, 628, 650], "ζ = 1/4*": [27, 30, 48, 69, 69, 80, 81, 81, 87, 89, 89, 90, 93, 94, 98, 105, "…", 620, 627, 629, 634, 647], "ζ = 1/2*": [52, 52, 56, 56, 74, 74, 86, 86, 87, 87, 93, 93, 96, 96, 99, 99, 99, 99, 113, 113, 115, 115, 116, 116, 118, 118, 121, 121, 125, 125, "…", 591, 591, 598, 598, 623, 623, 625, 625, 641, 641]}, "(ζ, ζ, ζ)": {"ζ = 0": [0, 0, 0, 69, 74, 74, 74, 90, 90, 90, 90, 90, 91, 104, 104, 104, 107, 107, 107, 108, 108, 109, 109, 114, 114, 114, 123, 123, 123, 129, 129, 129, 131, "…", 606, 606, 612, 618, 628, 628, 628, 650], "ζ = 1/2*": [63, 63, 63, 63, 75, 75, 75, 75, 84, 84, 84, 84, 100, 100, 100, 100, 108, 108, 108, 108, 117, 117, 117, 117, 122, 122, 122, 122, 124, 124, 124, 124, 128, 128, 128, 128, 137, 137, 137, 137, 138, 138, 138, 138, 140, 140, 140, 140, 148, 148, 148, 148, 152, 152, 152, 152, 163, 163, 163, 163, "…", 568, 568, 568, 568, 569, 569, 569, 569, 582, 582, 582, 582, 608, 608, 608, 608, 636, 636, 636, 636], "ζ = 1": [69, 69, 69, 69, 69, 69, 79, 79, 79, 79, 81, 81, 100, 100, 109, 109, 109, 109, 109, 109, 120, 120, 120, 120, 120, 120, 121, 121, 121, 121, 129, 129, 129, 129, 129, 129, 134, 134, 134, 134, 136, 136, 136, 136, 136, 136, 151, 151, 151, 151, 151, 151, 158, 158, 158, 158, 158, 158, 159, 159, 165, 165, 165, 165, 178, 178, 178, 178, 178, 178, "…", 552, 552, 552, 552, 552, 552, 570, 570, 570, 570, 570, 570, 581, 581, 581, 581, 581, 581, 604, 604, 632, 632, 632, 632, 632, 632]}}, "density_of_states": {"bin_width_cm-1": 40, "percent_of_modes": [0, 2, 8, 13, 10, 9, 11, 9, 2, 0, 5, 4, 9, 9, 4, 2, 0]}, "mean_frequency_cm-1": 307, "mean_frequency_by_element_cm-1": {"Na": 173, "Li": 459, "Cr": 344, "F": 297}, "debye_temperature_of_the_mean_frequency_K": 589, "widest_gap_cm-1": 39, "branch_groups": [{"branches": 156, "range_cm-1": [0, 359], "kinetic_energy_percent": {"F": 65, "Na": 23}}, {"branches": 84, "range_cm-1": [398, 650], "kinetic_energy_percent": {"F": 50, "Li": 36, "Cr": 13}}], "zero_point_energy_meV_per_atom": 57.1, "vibrational_free_energy_meV_per_atom": {"50 K": 57, "100 K": 55, "200 K": 45, "298 K": 26, "600 K": -69, "1000 K": -251}, "vibrational_entropy_J_per_K_mol_atoms": {"50 K": 1.3, "100 K": 5.5, "200 K": 14.4, "298 K": 21.9, "600 K": 37.4, "1000 K": 49.7}, "isochoric_heat_capacity_J_per_K_mol_atoms": {"50 K": 3.2, "100 K": 9.2, "200 K": 16.7, "298 K": 20.3, "600 K": 23.6, "1000 K": 24.4}, "isochoric_specific_heat_at_298_K_J_per_g_K": 0.962, "mean_on_site_force_constant_N_per_m": {"Na": 45, "Li": 93, "Cr": 481, "F": 125}, "rms_displacement_along_one_axis_at_298_K_Å": {"Na": 0.126, "Li": 0.115, "Cr": 0.085, "F": 0.115}, "rms_displacement_along_one_axis_at_0_K_Å": {"Na": 0.069, "Li": 0.08, "Cr": 0.041, "F": 0.064}}, "structure": {"cell": {"a": 12.245}, "sites": [["Na", "24c", 0.125, 0, 0.25], ["Li", "24d", 0.375, 0, 0.25], ["Cr", "16a", 0, 0, 0], ["F", "96h", 0.03, 0.0496, 0.6453]], "relaxed_in": "r²SCAN+U (U = 1 eV on Cr)", "starting_structure": "a calculated one from the Materials Project"}, "ground_state": {"method": "r²SCAN+U", "program": "dft", "energy_above_hull_meV_per_atom": 0, "magnetic_order": "ferromagnetic", "kind_of_order_is_decided_in_this_method": false}, "notes_on_the_results": {"notes": ["The zone's boundary is listed only where a wave doubles the cell. The softest mode there has 54% of its kinetic energy on F, 24% on Cr and 18% on Na.", "The forces are those of its calculated ferromagnetic order at 0 K.", "The remaining notes are on the crystal's structure and ground state.", "The magnetic order is undecided, since the lowest states are too close to rank with confidence.", "The gap depends on the order: in r²SCAN+U and on the same k-points, another state, with opposed spins and no net moment, has a gap that is 0.12 eV wider."]}, "run_times": {"this_property": ["r²SCAN+U single point, 19 runs (spin-polarised): from 29 s (80 atoms, 16 k-points) to 2.9 min (160 atoms, 2×2×2 k-mesh) on 16 vCPUs, summing to 30 min.", "PBEsol+U single point, 2 runs (80 atoms, spin-polarised): 13 s (3×3×3 k-mesh) and 24 s (4×4×4 k-mesh) on 16 vCPUs (AMD EPYC).", "PBEsol+U relaxation (80 atoms, 3×3×3 k-mesh, spin-polarised, 5 steps): 25 s on 16 vCPUs (AMD EPYC).", "PBEsol+U single point with band energies, 3 runs (80 atoms, 4×4×4 k-mesh, spin-polarised): from 28 s (bands at 2 k-points) to 37 s (bands at 8 k-points) on 16 vCPUs (AMD EPYC), summing to 98 s.", "PBEsol+U DFPT permittivity and Born charges with their ground state (80 atoms, 3×3×3 k-mesh, further k-points of its own for the field's response, spin-polarised): 89 s on 16 vCPUs (AMD EPYC).", "phonopy, phonon spectrum and thermal properties from given force constants (80 atoms): 21 s on 4 vCPUs (Intel Xeon).", "phonopy, phonon density of states from given force constants (80 atoms): 3 s on 4 vCPUs (Intel Xeon).", "phonopy, phonon dispersion from given force constants (80 atoms): 5 s on 4 vCPUs (Intel Xeon).", "Together these used 9.2 vCPU-hours."]}}